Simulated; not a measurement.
{"formula": "CaHg2TeO6", "space_group": "R-3", "property": "band gap", "method": {"name": "HSE06, without phonons or spin–orbit coupling, but for the values that name the coupling", "program": "dft", "known_error": "In our tests on 150 semiconductors to which it gave 1 to 4 eV, HSE06 missed the measured gap by 0.3 eV on average, and was up to about 1 eV too narrow in ionic ones."}, "notes": ["The change that spin–orbit coupling makes to the gap is from HSE06 made self-consistent with it.", "In our tests on 16 gaps under 4 eV, HSE06 with the coupling was 0.2 eV narrower than measured on average, and it can be 1 eV narrower in an ionic crystal."], "structure": {"cell": {"a": 5.674, "c": 14.401}, "sites": [["Ca", "3a", 0, 0, 0], ["Hg", "6c", 0, 0, 0.2487], ["Te", "3b", 0, 0, 0.5], ["O", "18f", 0.0357, 0.2944, 0.5778]], "relaxed_in": "r²SCAN", "starting_structure": "a calculated one from the Alexandria database"}, "values": {"band_gap_eV": 2.3, "gap_type": "direct", "valence_top_at": "Γ", "conduction_bottom_at": "Γ", "least_direct_gap_eV": 2.3, "band_gap_with_spin_orbit_eV": 2.22, "least_direct_gap_with_spin_orbit_eV": 2.22}, "ground_state": {"method": "r²SCAN", "program": "dft", "energy_above_hull_meV_per_atom": 1, "band_gap_eV": 1.31, "band_gap_with_spin_orbit_eV": 1.22, "magnetic_order": "none"}, "run_times": {"this_property": ["HSE06 single point with band energies (10 atoms, 5×5×5 k-mesh, bands at 2 k-points): 27 s on 16 vCPUs (Intel Xeon).", "HSE06 single point (10 atoms, 3×3×3 k-mesh): 3 s on 16 vCPUs (AMD EPYC).", "HSE06+SOC single point (10 atoms, 3×3×3 k-mesh): 43 s on 16 vCPUs (Intel Xeon).", "Together these used 19 vCPU-minutes."]}}